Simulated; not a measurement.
{"formula": "In2Te2Se", "space_group": "Cc", "property": "point defect", "of": {"defect": "Mg on In's site", "site": ["In", "4a", 0, 0.0895, 0]}, "method": {"name": "r²SCAN+rVV10 supercell at one k-point, searched from several starting structures in PBEsol, corrected for its size, and set against HSE06's band edges", "program": "VASP 6.6.1, with our DFT code for the band edges and the permittivity, and pydefect 0.10.1 for the correction", "known_error": "Twenty-four acceptors' levels were 0.26 eV from measured ones on average, and mostly too deep; formation energies were 0.5 eV off for Schottky and Frenkel pairs, nearly all in halides, and a like calculation of neutral oxygen vacancies was 0.8 eV off."}, "notes": ["Charges from +1 to −1 were calculated, in a supercell of 50 atoms whose images lie 12.2 Å apart. There, at one mean-value k-point, away from Γ, VASP relaxed eleven defect structures with PBEsol, and then, with r²SCAN+rVV10, the best at each charge that the defect held. A relaxation stops, often at its first step in the second functional, once it is predicted to gain under 4 meV more in the first or 8 meV in the second, and that gain is counted. One that runs out of steps may have up to 50 meV left. The size correction (after Kumagai and Oba) uses a static permittivity of 10.8 to 15.1 by axis. Of two sites it is on the one that is lowest at a charge of −1, by 0.03 eV in PBEsol. Its other charges were started only there, and on another site its levels may differ.", "Only the nearest neighbours are listed, so longer bonds may be left out.", "The remaining notes are on the crystal's structure and ground state.", "The gap in r²SCAN+rVV10 is typically 20 to 30% too narrow, by our tests.", "With spin–orbit coupling a gap in r²SCAN+rVV10 is usually too narrow, so it needn't be nearer the real one than the gap without."], "values": {"host_band_gap_eV": 1.69, "stable_charges": [0, -1], "transition_levels": [{"charges": "0/-1", "above_valence_band_eV": 0.05, "below_conduction_band_eV": 1.64, "kind": "shallow acceptor"}], "formation_energy_with_fermi_level_at_valence_band_top_eV": {"+1": 1.94, "0": 1.62, "-1": 1.67}, "formation_energy_with_fermi_level_in_mid_gap_eV": 0.83, "growth_for_these_energies": {"favours_the_defect": "most", "chemical_potentials_from_elements_at_0_K_eV": {"Mg": -2.59, "In": -1.03}, "in_equilibrium_with": ["the phases into which the crystal would decompose, in its place", "solid In₂Te₃ from our own calculations", "solid In₂Se₃ (structure by analogy)", "solid In₂Te₅ from the Materials Project", "solid MgIn₂Se₄ from the Materials Project"]}}, "structure": {"cell": {"a": 7.445, "b": 12.829, "c": 7.536, "beta": 109.44}, "sites": [["In", "4a", 0, 0.0895, 0], ["In", "4a", 0.046, 0.2575, 0.5094], ["Te", "4a", 0.1494, 0.2773, 0.9034], ["Te", "4a", 0.1939, 0.076, 0.3937], ["Se", "4a", 0.1397, 0.4185, 0.3629]], "relaxed_in": "r²SCAN+rVV10", "starting_structure": "a calculated one, made by putting other elements into a structure from the Materials Project or the Crystallography Open Database and relaxing it with the learned potential PET-OMat"}, "ground_state": {"method": "r²SCAN+rVV10", "program": "our DFT code", "energy_above_hull_meV_per_atom": 11, "magnetic_order": "none"}, "notes_on_the_results": {"notes": ["Aligned by the mean electrostatic potential, HSE06's valence-band top lies 0.24 eV below r²SCAN+rVV10's, and its conduction-band bottom 0.16 eV above r²SCAN+rVV10's, whose gap is 1.28 eV with the supercell's settings. These values leave out spin–orbit coupling, which narrows the ground state's gap by 0.17 eV. Unless it is said below, a deep level stays put while those edges move, so its depth changes by that edge's shift.", "The level (0/−1) is shallow: no deeper state of its hole was found by a search that began in PBEsol, and a hydrogen-like model with a calculated band mass of 0.52 free-electron masses binds it by roughly 0.047 eV. No positive state was found to be stable in the gap (though the crossing (+1/−1) lies only 0.14 eV inside the valence band).", "At a charge of −1, it has 1 Se at 2.49 Å and 3 Te at 2.81 to 2.84 Å, where In had 1 Se at 2.54 Å and 3 Te at 2.84 Å.", "At a charge of +1 it or the atoms near it can rearrange, but the best such structure that was found misses being stable by 0.32 eV where it comes nearest: it has 1 Se at 2.65 Å and 3 Te at 2.78 Å, where In had 1 Se at 2.54 Å and 3 Te at 2.84 Å, and lies 0.3 Å off the site, and 2 Se atoms have moved 1.0 Å off their sites, and two Se have formed a bond of 2.35 Å.", "These energies put the crystal 11 meV per atom above its competing phases of other formulas, which is within the functional's error, so it is taken as level with them, which narrows the chemical potentials' range or fixes them.", "With the Fermi level less than 0.01 eV below the conduction-band bottom its energy is below zero, so it would form until it had pushed the Fermi level back."]}, "run_times": {"this_property": ["Our DFT code, r²SCAN single point, 2 runs (10 atoms): 18 s (3×3×3 k-mesh) and 29 s (5×5×5 k-mesh) on 4 vCPUs.", "Our DFT code, r²SCAN single point with band energies, 3 runs (10 atoms): from 8 s (3×3×3 k-mesh, bands at 5 k-points) to 52 s (3×3×3 k-mesh, bands at 76 k-points) on 4 vCPUs, summing to 79 s.", "Our DFT code, HSE06 single point with band energies (10 atoms, 60 k-points, bands at 3 k-points): 2.7 min on 32 vCPUs (Intel Xeon).", "Our DFT code, r²SCAN DFPT Γ-point phonons, permittivity and Born charges with their ground state (10 atoms, 84 k-points, 135-point k-mesh for the density and further k-points of its own for the field's response): 7.0 min on 4 vCPUs (AMD EPYC).", "pydefect, finite-size charge corrections, 10 runs: 2 to 3 s each on 4 vCPUs (AMD EPYC), summing to 26 s.", "Its runs, timed or not, include those on the perfect crystal, and any on an element, but not those behind its hull of competing phases."]}}